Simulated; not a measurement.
{"material": "amorphous Sb₁₅Si₁₅Se₇₀", "nominal_atomic_percent": {"Sb": 15.0, "Se": 70.0, "Si": 15.0}, "how_its_cells_were_made": "A learned potential (a NEP) cooled 6 melts of about 100 atoms (starting temperature 1200 K) at 0.7 K/ps, under 0.3 GPa, and another, PET-MAD, annealed them. VASP, in r²SCAN+rVV10 without spin, then relaxed each glass's atoms and volume at 0 K. The melts were cooled under a load, which was chosen to bring six trial glasses near their measured densities. So fast a quench leaves more disorder than a real glass has, and the composition may really crystallise or unmix.", "cell": "Number 1 of 6. One cell's values scatter about the glass's.", "atoms_in_the_cell": {"Sb": 14, "Se": 68, "Si": 15}, "structure": {"method": "A learned potential's quench, last relaxed in r²SCAN+rVV10 by our DFT code.", "cubic_cell_side_angstrom": 14.39, "positions_angstrom": {"Sb": [[6.22, 10.65, 9.56], [13.63, 13.81, 14.17], [9.49, 11.9, 2.04], [8.3, 2.27, 9.26], [9.71, 1.43, 1.54], [6.53, 8.09, 12.63], [0.87, 4.3, 5.39], [4.34, 5.35, 5.54], [6.27, 5.54, 1.61], [7.53, 0.89, 12.88], [3.09, 12.68, 10.42], [11.86, 9.19, 10.81], [2.65, 5.26, 13.54], [4.31, 13.25, 5.94]], "Se": [[14.09, 4.51, 7.84], [0.3, 11.01, 6.18], [1.96, 2.75, 13.22], [5.44, 3.63, 3.24], [1.52, 1.54, 10.14], [9.13, 6.63, 4.09], [5.08, 4.46, 12.91], [1.19, 6.9, 5.6], [5.8, 7.71, 3.02], [10.47, 3.18, 14.09], [4.3, 6.74, 7.83], [13.4, 0.93, 7.44], [13.7, 4.68, 0.15], [3.9, 11.17, 8.46], [6.75, 4.67, 6.26], [12.25, 2.49, 4.24], [1.14, 11.31, 11.5], [4.9, 0.59, 12.75], [3.94, 10.83, 2.16], [12.06, 8.03, 1.84], [5.58, 0.63, 9.28], [7.82, 5.99, 9.59], [13.33, 5.05, 10.85], [0.05, 11.22, 2.46], [0.45, 8.12, 9.07], [10.11, 13.76, 0.07], [5.12, 8.51, 10.53], [7.76, 14.14, 9.84], [3.51, 2.81, 9.94], [11.85, 11.46, 7.7], [6.92, 11.66, 1.67], [6.22, 11.54, 5.48], [12.17, 7.54, 6.52], [1.95, 7.99, 2.23], [0.92, 0.04, 4.46], [8.79, 8.66, 0.91], [8.76, 13.73, 3.78], [9.87, 10.06, 4.31], [9.79, 0.29, 6.79], [5.7, 0.85, 6.93], [7.59, 8.34, 7.0], [3.38, 2.88, 2.35], [1.83, 14.11, 8.68], [2.42, 10.45, 5.25], [2.12, 11.52, 13.65], [3.02, 3.22, 6.28], [11.0, 3.43, 6.06], [13.13, 1.26, 12.38], [7.5, 10.49, 12.84], [9.47, 9.55, 9.79], [5.87, 11.86, 11.86], [10.78, 6.3, 8.01], [1.9, 4.58, 2.67], [4.17, 8.22, 13.84], [11.4, 10.29, 13.16], [4.98, 14.32, 3.6], [14.33, 7.82, 12.83], [7.25, 1.98, 0.85], [10.68, 6.62, 12.9], [10.91, 2.45, 9.72], [13.49, 1.4, 1.5], [12.78, 11.51, 9.85], [9.84, 12.67, 8.06], [1.86, 13.8, 14.17], [2.64, 6.02, 11.04], [12.07, 13.1, 4.55], [7.77, 3.15, 11.63], [8.7, 5.04, 2.42]], "Si": [[13.2, 0.6, 5.2], [14.14, 6.71, 7.37], [0.53, 6.71, 10.88], [1.96, 10.12, 3.03], [6.53, 6.41, 7.71], [4.13, 8.58, 1.7], [11.3, 1.77, 7.63], [6.67, 12.81, 3.62], [14.22, 12.38, 4.41], [3.99, 2.58, 12.21], [10.84, 8.41, 14.34], [12.9, 6.02, 12.88], [12.64, 2.63, 14.16], [10.0, 8.37, 2.89], [9.07, 7.67, 8.6]]}}, "density": {"method": "The volume that VASP's r²SCAN+rVV10 gave after the learned potential's quench.", "known_error": "It was about 4% under the measured density in 32 chalcogenide glasses and films.", "g_per_cm3": 4.18}, "thermal_conductivity": {"method": "Calculated by the harmonic theory of Allen and Feldman, in r²SCAN+rVV10 without spin, by our plane-wave PAW DFT code. That relaxed the cell's atoms again at its volume, to 0.003 eV/Å, and found its force constants by perturbation theory, at 300 eV and Γ. They were interpolated to 4×4×4 wavevectors. The long-ranged forces of the Born charges are left out in this cell, where the filled and empty levels at that k-point, which may be a defect's, lie within 0.5 eV, and the levels there are smeared by 0.05 eV. A mode's diffusivity sums its couplings to the others by the heat flux, and we gave that sum's delta function a Gaussian's standard deviation of 0.41 meV, which is four spacings of the lower half of the modes. The modes have Bose–Einstein statistics, and the structure is frozen at every temperature. Anharmonicity, the long free paths of sound waves, any electrons' heat and a film's interfaces are left out.", "known_error": "It usually reads low, and it failed its check on changes. For about 35 chalcogenide glasses and films at room temperature, it gave a median of about 0.75 of the measured value, and 0.6 to 1.15 for eight in ten. Most bulk selenides read about 0.7, as did Ge₂Sb₂Te₅, the best-measured film, while one laboratory's films and two Te-rich glasses mostly read high. It followed the changes among bulk Ge–Ga–Se glasses, but among like tellurides it did worse than assuming none. Other temperatures are unchecked, and many such glasses soften or crystallise below 600 K.", "at_300_k_w_per_m_k": 0.13, "along_x_y_and_z_at_300_k_w_per_m_k": [0.15, 0.11, 0.13], "by_temperature_w_per_m_k": {"100 K": 0.12, "150 K": 0.125, "200 K": 0.128, "250 K": 0.129, "300 K": 0.13, "400 K": 0.131, "500 K": 0.131, "600 K": 0.132}}, "run_times": ["r²SCAN+rVV10 relaxation, perturbation theory and Allen–Feldman sums in our DFT code (97 atoms): 888 s on 16 vCPUs (AMD EPYC)."]}